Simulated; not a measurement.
{"formula": "Y3Ni3Cu", "space_group": "Cmcm", "property": "electric field gradients and quadrupole couplings", "method": {"name": "r²SCAN", "program": "our DFT code", "known_error": "In our tests on 74 crystals, 83 quadrupole couplings of various elements lay typically 10% from the measured ones, and within 25% four times in five, though small ones can be far off."}, "notes": ["The gradients are for atoms at rest. Vzz is the tensor's principal value of largest size. A coupling is the size of eQVzz/h, for the isotope's tabulated quadrupole moment Q (Stone, IAEA, INDC(NDS)-0833, 2021). A site's number counts its element's sites in the structure's order."], "caution": "Some of these results are doubtful; see the notes after them.", "values": {"sites": {"Y1": {"Vzz_1e21_V_per_m2": -2.48, "asymmetry": 0.39}, "Y2": {"Vzz_1e21_V_per_m2": 5.66, "asymmetry": 0.25}, "Ni1": {"Vzz_1e21_V_per_m2": -2.93, "asymmetry": 0.4, "isotope": "61Ni", "quadrupole_coupling_size_MHz": 11.5, "highest_NQR_line_MHz": 5.9}, "Ni2": {"Vzz_1e21_V_per_m2": 5.85, "asymmetry": 0.24, "isotope": "61Ni", "quadrupole_coupling_size_MHz": 22.9, "highest_NQR_line_MHz": 11.6}, "Cu": {"Vzz_1e21_V_per_m2": 6.19, "asymmetry": 0.3, "Vzz_axis": "at 90° to its shortest bond (to Ni)", "isotope": "63Cu", "quadrupole_coupling_size_MHz": 32.9, "highest_NQR_line_MHz": 16.7}}}, "structure": {"cell": {"a": 4.076, "b": 9.767, "c": 12.967}, "sites": [["Y", "4c", 0, 0.0116, 0.25], ["Y", "8f", 0, 0.294, 0.1027], ["Ni", "4c", 0, 0.7143, 0.25], ["Ni", "8f", 0, 0.4197, 0.5891], ["Cu", "4a", 0, 0, 0]], "relaxed_in": "r²SCAN", "starting_structure": "a calculated one from the Alexandria database"}, "ground_state": {"method": "r²SCAN", "program": "our DFT code", "energy_above_hull_meV_per_atom": 2, "magnetic_order": "none"}, "notes_on_the_results": {"notes": ["By Löwdin's projections, Cu's d orbitals hold 9.73 electrons, and dxy + dx²−y² − (dxz + dyz)/2 − dz² is −0.02, with z along the axis of Vzz. These counts move charge from anions to cations, so they compare only between sites with like neighbours, and to about 0.03 electron. A positive imbalance makes Vzz more positive, but uneven p orbitals, which aren't counted, often outweigh it.", "The gradient at Ni1 and Ni2 is less sure than the known error says. In our repeats of gradients over 0.3 × 10²¹ V/m² that passed our other checks, our DFT code's and VASP's sizes differed by over a quarter at 17 of 48 sites of Ni and 12 of 44 of Ir, against 4% of all others.", "At Y1, Y2, Ni1 and Ni2, a coarser mesh of k-points may change the gradient by up to a quarter, or by 0.04 × 10²¹ V/m² where it is small."]}, "run_times": {"this_property": ["Our DFT code, r²SCAN single point with electric field gradients, 2 runs (14 atoms): 20 s (384 k-points) and 41 s (768 k-points) on 16 vCPUs (AMD EPYC).", "Our DFT code, r²SCAN single point (14 atoms, 384 k-points): 27 s on 16 vCPUs (AMD EPYC).", "Together these used 23 vCPU-minutes."]}}